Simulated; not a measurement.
{"material": "amorphous SiO₂/largely crystalline HfO₂ with an oxide layer of 75% B and 25% Ce", "family": "dipole layers between amorphous silica and largely crystalline hafnia", "design": {"dopant": "B", "codopant": "Ce", "share": 25}, "added_cations_1e14_per_cm2": {"B": 5.44, "Ce": 1.81}, "method": "Learned potentials made this structure. NEP89 quenched the two films, and PET-MAD relaxed them, and then, with every mass set to 25 u, melted the middle of the stack at 5000 K, held it at 3200 K for 4.5 ps, cooled it to 1400 K in 9 ps and then to 100 K, and relaxed it. r²SCAN at 500 eV (PAW, Γ point, dipole correction) then relaxed it for up to 12 steps, towards 0.12 eV/Å. Atoms tagged 0 stayed where the potentials put them, and those tagged 2 moved as one body. The undoped stacks' and crystalline oxides' values were calculated beforehand in the DFT code, with the same PAW files. A threshold shift is the vacuum step of a blank, which is the same stack with a layer of HfO₂, less this stack's.", "check_against_measurements": "This method missed its check: for six elements, differences between mean shifts were 0.32 V off, where 0.25 was allowed and predicting no change gives 0.44. That supports a large change's direction, and not its size. The other quantities are unchecked. No measured shift was compared for B. No measured shift was compared for Ce.", "limits": "There is no silicon channel, gate metal or fixed charge, and the layer was put at the interface by hand. The potentials have no explicit long-range electrostatics. PET-MAD's energies favour large dipoles more than r²SCAN's do, so it probably exaggerates differences between layers. The slab's free faces can set its gap. The melt's height is fixed by an assumed volume for each oxide, which the added thickness mostly repeats.", "note": "This is one small glass. Its step scatters from glass to glass by 0.6 to 1.2 V, depending on the layer, so only the mean of many is a prediction. A state's shares are as the DFT code divides it among the atoms, and another division would give other shares.", "zero_of_the_shifts": "The blank only adds HfO₂ to HfO₂, which should shift nothing, yet its vacuum step lies 0.26 ± 0.05 V from that of the stack with no layer, for an unknown cause. So the zero of these shifts is unsure by about that much, and those from the blank were mostly more negative than the measured ones.", "threshold_shift_of_all_cells_V": {"mean": -0.508, "standard_error": 0.073, "cells": 122, "mean_from_the_stack_with_no_layer": -0.241}, "r2SCAN": {"vacuum_step_hafnia_less_silica_eV": -1.05, "slab_gap_eV": 1.351, "highest_filled_state_shares": {"Si": 0.0, "O": 0.96, "Hf": 0.04, "Ce": 0.0, "B": 0.0}, "lowest_empty_state_shares": {"Si": 0.0, "O": 0.05, "Hf": 0.0, "Ce": 0.95, "B": 0.0}, "threshold_shift_V": -0.494, "largest_force_left_eV_per_angstrom": 0.109, "dopants": {"B": {"effective_coordination_number": 2.93, "oxygen_bond_angstrom": 1.367, "share_of_its_oxygens_on_Si": 0.06, "share_of_its_oxygens_on_Hf": 0.81}, "Ce": {"effective_coordination_number": 5.42, "oxygen_bond_angstrom": 2.248, "share_of_its_oxygens_on_Si": 0.0, "share_of_its_oxygens_on_Hf": 0.91}}, "Si_O_Si_bridges": 46, "oxygens_on_one_Si": 4, "O_O_bonds": 0}, "structure_from_the_learned_potentials": {"cell_angstrom": [10.5, 10.5, 29.0], "elements": "Si O Si Si Si O O O O Si O O Si O O O O O Si O O Si O O Si Si O Si O Si O O O O Si O O Si O Si O O O Si Si O Si Si Si O Si O O O Si O O O O O O O O Si O O O O O Si O O Hf O Hf O O O O O O Hf O O O Hf Hf O Hf O O Hf Hf Hf O O Hf O Hf O O Hf Hf Hf O Hf O O O Hf O O Hf Hf Hf O O O O O O Hf O O Hf O O O O O O O O O O Hf O O Hf Hf O O O O O Ce O O B B Ce O O O B B O O O O O B O B O", "tags": "000010011100010000011100110110011101101110000110110000111001101111001000221212122212212122222111211121122122221122122121122111222221111112111111111111111111111111111", "positions_angstrom": [[8.664, 9.329, 6.318], [10.185, 8.838, 6.258], [7.684, 6.596, 6.172], [7.259, 2.282, 8.597], [7.842, 8.826, 11.737], [2.057, 10.131, 6.24], [5.978, 1.662, 7.804], [2.28, 6.056, 11.412], [4.419, 7.491, 11.951], [2.756, 2.354, 9.189], [9.453, 3.037, 5.325], [3.985, 9.291, 7.715], [4.941, 5.082, 6.345], [10.115, 10.142, 9.66], [10.035, 4.465, 7.574], [1.264, 8.725, 8.303], [8.048, 9.364, 7.838], [1.68, 3.224, 8.371], [7.469, 8.053, 8.638], [3.801, 9.992, 12.573], [3.532, 7.337, 9.499], [2.193, 9.764, 12.352], [6.226, 5.941, 5.828], [8.746, 0.332, 5.708], [5.18, 4.346, 9.283], [3.744, 6.488, 10.867], [8.416, 2.32, 7.482], [9.16, 0.659, 10.51], [4.143, 3.128, 9.377], [5.539, 1.998, 6.258], [4.389, 0.881, 5.988], [10.222, 5.903, 12.334], [0.232, 7.576, 10.413], [7.889, 1.332, 9.756], [3.386, 0.126, 7.029], [2.191, 2.048, 10.665], [0.431, 4.972, 9.986], [2.026, 5.938, 6.192], [8.601, 10.247, 11.72], [4.871, 9.059, 11.807], [6.688, 3.687, 9.244], [6.88, 1.986, 5.335], [7.811, 8.13, 5.57], [4.512, 8.522, 9.016], [0.859, 4.606, 8.488], [10.093, 1.839, 11.084], [1.048, 1.919, 11.796], [1.22, 8.806, 6.682], [0.679, 6.154, 11.063], [4.815, 5.295, 10.566], [9.922, 4.499, 5.945], [8.8, 5.603, 5.549], [1.813, 5.718, 7.793], [5.887, 7.891, 8.497], [9.37, 6.662, 13.492], [1.012, 3.146, 12.827], [6.375, 9.159, 12.337], [4.932, 5.23, 7.948], [3.539, 5.602, 5.726], [1.952, 9.453, 10.766], [1.363, 0.599, 12.673], [0.9, 5.006, 5.428], [4.852, 9.507, 10.247], [0.749, 8.982, 9.788], [7.81, 8.168, 10.231], [8.572, 7.864, 12.794], [4.967, 3.49, 6.034], [1.839, 7.519, 5.939], [1.711, 8.577, 13.302], [8.409, 1.913, 5.911], [7.998, 6.759, 7.786], [3.024, 1.074, 8.272], [6.236, 5.252, 22.15], [7.347, 3.502, 21.859], [1.954, 0.221, 19.359], [10.069, 10.499, 21.662], [8.448, 9.347, 19.205], [7.678, 1.753, 23.673], [8.623, 2.357, 18.901], [4.869, 1.749, 23.625], [10.068, 3.495, 21.657], [3.571, 10.499, 23.248], [8.51, 6.103, 17.031], [2.099, 10.498, 21.856], [7.349, 0.004, 21.86], [1.919, 7.753, 15.101], [0.984, 1.749, 22.138], [5.959, 5.0, 19.943], [0.986, 8.749, 22.141], [2.427, 8.75, 23.671], [2.426, 1.752, 23.664], [8.824, 3.499, 23.246], [0.986, 5.248, 22.139], [10.154, 5.455, 16.015], [1.258, 2.147, 20.004], [6.264, 8.586, 19.842], [6.236, 8.753, 22.148], [7.206, 3.825, 16.758], [1.744, 5.855, 18.407], [0.412, 4.049, 17.478], [4.82, 0.002, 21.665], [5.301, 6.739, 19.252], [6.816, 5.738, 15.864], [8.823, 0.001, 23.248], [7.68, 5.25, 23.675], [2.299, 2.809, 16.412], [10.121, 1.75, 23.618], [4.87, 5.251, 23.624], [2.098, 6.999, 21.857], [6.233, 1.752, 22.148], [5.338, 4.56, 14.973], [2.917, 4.046, 18.165], [3.572, 6.998, 23.249], [3.569, 3.499, 23.248], [10.198, 9.056, 18.273], [10.066, 6.998, 21.658], [4.87, 8.749, 23.621], [10.252, 6.798, 18.414], [2.427, 5.249, 23.67], [7.806, 7.044, 19.088], [6.39, 1.938, 20.102], [8.826, 7.0, 23.249], [7.68, 8.756, 23.675], [3.636, 1.49, 19.9], [7.033, 3.527, 18.835], [1.205, 4.849, 20.037], [4.818, 7.0, 21.664], [10.122, 5.247, 23.614], [4.818, 3.499, 21.666], [2.099, 3.501, 21.853], [10.122, 8.744, 23.617], [10.453, 7.087, 14.669], [1.086, 8.926, 19.824], [3.626, 9.706, 18.548], [3.844, 1.578, 15.567], [3.507, 10.24, 16.556], [10.417, 4.166, 14.619], [7.348, 7.003, 21.865], [3.137, 3.319, 20.0], [10.167, 3.408, 19.318], [0.226, 0.363, 18.364], [3.358, 6.701, 19.05], [5.983, 7.351, 14.925], [1.524, 6.207, 16.414], [5.439, 2.503, 17.933], [5.464, 0.354, 19.133], [7.83, 0.811, 15.454], [5.494, 0.064, 16.948], [8.471, 10.341, 15.94], [7.602, 8.343, 19.383], [5.937, 2.16, 15.938], [3.011, 4.229, 15.199], [1.042, 2.184, 15.051], [2.407, 1.176, 17.542], [4.68, 7.508, 14.96], [4.048, 5.021, 14.961], [9.11, 9.37, 16.434], [3.758, 6.416, 14.777], [1.67, 9.065, 16.518], [5.693, 6.318, 17.416], [8.77, 4.915, 19.117], [8.858, 6.217, 18.476], [3.923, 8.637, 15.221], [0.654, 3.135, 14.154], [8.392, 5.775, 14.458]]}, "structure_after_r2SCAN": {"cell_angstrom": [10.5, 10.5, 29.0], "elements": "Si O Si Si Si O O O O Si O O Si O O O O O Si O O Si O O Si Si O Si O Si O O O O Si O O Si O Si O O O Si Si O Si Si Si O Si O O O Si O O O O O O O O Si O O O O O Si O O Hf O Hf O O O O O O Hf O O O Hf Hf O Hf O O Hf Hf Hf O O Hf O Hf O O Hf Hf Hf O Hf O O O Hf O O Hf Hf Hf O O O O O O Hf O O Hf O O O O O O O O O O Hf O O Hf Hf O O O O O Ce O O B B Ce O O O B B O O O O O B O B O", "tags": "000010011100010000011100110110011101101110000110110000111001101111001000221212122212212122222111211121122122221122122121122111222221111112111111111111111111111111111", "positions_angstrom": [[8.664, 9.329, 6.318], [10.185, 8.838, 6.258], [7.684, 6.596, 6.172], [7.259, 2.282, 8.597], [7.867, 8.832, 11.735], [2.057, 10.131, 6.24], [5.978, 1.662, 7.804], [2.304, 6.046, 11.409], [4.43, 7.508, 11.946], [2.758, 2.355, 9.188], [9.453, 3.037, 5.325], [3.985, 9.291, 7.715], [4.941, 5.082, 6.345], [10.129, 10.144, 9.669], [10.035, 4.465, 7.574], [1.264, 8.725, 8.303], [8.048, 9.364, 7.838], [1.68, 3.224, 8.371], [7.469, 8.053, 8.638], [3.83, 10.024, 12.55], [3.534, 7.34, 9.503], [2.218, 9.776, 12.342], [6.226, 5.941, 5.828], [8.746, 0.332, 5.708], [5.184, 4.349, 9.282], [3.762, 6.493, 10.869], [8.416, 2.32, 7.482], [9.174, 0.67, 10.506], [4.142, 3.135, 9.375], [5.539, 1.998, 6.258], [4.389, 0.881, 5.988], [10.271, 5.917, 12.348], [0.257, 7.577, 10.416], [7.898, 1.335, 9.752], [3.386, 0.126, 7.029], [2.203, 2.047, 10.667], [0.437, 4.974, 9.988], [2.026, 5.938, 6.192], [8.602, 10.266, 11.712], [4.894, 9.069, 11.796], [6.69, 3.686, 9.243], [6.88, 1.986, 5.335], [7.811, 8.13, 5.57], [4.512, 8.522, 9.016], [0.859, 4.606, 8.488], [10.104, 1.85, 11.082], [1.059, 1.926, 11.798], [1.22, 8.806, 6.682], [0.706, 6.154, 11.062], [4.836, 5.304, 10.563], [9.922, 4.499, 5.945], [8.8, 5.603, 5.549], [1.813, 5.718, 7.793], [5.887, 7.891, 8.497], [9.443, 6.704, 13.5], [1.029, 3.145, 12.835], [6.396, 9.159, 12.334], [4.932, 5.23, 7.948], [3.539, 5.602, 5.726], [1.976, 9.456, 10.76], [1.36, 0.594, 12.664], [0.9, 5.006, 5.428], [4.867, 9.514, 10.237], [0.764, 8.985, 9.792], [7.821, 8.166, 10.231], [8.646, 7.903, 12.788], [4.967, 3.49, 6.034], [1.839, 7.519, 5.939], [1.775, 8.588, 13.309], [8.409, 1.913, 5.911], [7.998, 6.759, 7.786], [3.024, 1.074, 8.272], [6.426, 5.331, 22.118], [7.537, 3.581, 21.827], [2.129, 0.296, 19.356], [10.259, 10.578, 21.63], [8.631, 9.398, 18.999], [7.868, 1.832, 23.641], [8.786, 2.432, 18.874], [5.059, 1.828, 23.593], [10.258, 3.574, 21.626], [3.761, 10.578, 23.216], [8.634, 6.187, 17.027], [2.289, 10.577, 21.824], [7.539, 0.083, 21.828], [1.999, 7.788, 15.117], [1.174, 1.828, 22.107], [6.123, 5.074, 19.899], [1.176, 8.828, 22.109], [2.617, 8.829, 23.639], [2.616, 1.831, 23.633], [9.013, 3.578, 23.214], [1.176, 5.327, 22.108], [10.262, 5.473, 16.031], [1.446, 2.232, 19.98], [6.469, 8.701, 19.805], [6.426, 8.832, 22.116], [7.329, 3.923, 16.731], [1.918, 5.954, 18.402], [0.584, 4.066, 17.451], [5.01, 0.081, 21.634], [5.483, 6.84, 19.27], [6.917, 5.847, 15.876], [9.013, 0.08, 23.216], [7.87, 5.329, 23.644], [2.368, 2.896, 16.429], [10.311, 1.829, 23.586], [5.06, 5.33, 23.592], [2.288, 7.078, 21.826], [6.423, 1.831, 22.117], [5.412, 4.635, 15.045], [3.089, 4.135, 18.129], [3.762, 7.077, 23.218], [3.759, 3.578, 23.217], [10.446, 9.145, 18.126], [10.256, 7.077, 21.626], [5.06, 8.828, 23.589], [10.403, 6.877, 18.386], [2.616, 5.328, 23.638], [7.97, 7.096, 19.116], [6.567, 2.019, 20.063], [9.016, 7.078, 23.217], [7.87, 8.834, 23.643], [3.823, 1.575, 19.878], [7.205, 3.608, 18.804], [1.396, 4.915, 20.005], [5.008, 7.079, 21.633], [10.311, 5.326, 23.583], [5.008, 3.578, 21.634], [2.288, 3.58, 21.821], [10.312, 8.824, 23.585], [10.544, 7.113, 14.669], [1.29, 8.981, 19.746], [3.81, 9.777, 18.515], [3.972, 1.66, 15.538], [3.67, 10.322, 16.537], [10.447, 4.165, 14.641], [7.538, 7.082, 21.833], [3.308, 3.4, 19.965], [10.333, 3.461, 19.313], [0.407, 0.46, 18.366], [3.539, 6.762, 19.054], [6.059, 7.412, 14.871], [1.638, 6.24, 16.4], [5.598, 2.579, 17.911], [5.637, 0.435, 19.099], [7.982, 1.007, 15.428], [5.638, 0.172, 16.884], [8.671, 10.546, 15.863], [7.791, 8.422, 19.301], [6.031, 2.276, 15.888], [3.078, 4.269, 15.156], [1.135, 2.214, 15.069], [2.589, 1.248, 17.528], [4.758, 7.558, 14.939], [4.117, 5.076, 14.975], [9.343, 9.574, 16.3], [3.831, 6.467, 14.782], [1.754, 9.092, 16.563], [5.838, 6.501, 17.411], [8.955, 4.978, 19.092], [9.016, 6.3, 18.471], [4.005, 8.691, 15.22], [0.702, 3.144, 14.173], [8.46, 5.832, 14.457]]}, "run_times": ["melt and quench of 2 cells with the learned potential PET-MAD, 64 runs (165 atoms): 2,127 to 4,550 s each on 4 vCPUs (AMD EPYC, Intel Xeon).", "r²SCAN relaxation, 126 runs (165 atoms): 375 to 9,217 s each on 16 vCPUs (AMD EPYC, Intel Xeon).", "HSE06 single point, 3 runs (165 atoms): 893 to 955 s each on 16 vCPUs (Intel Xeon).", "r²SCAN relaxation, with no result as it passed its time limit: 21,604 s on 16 vCPUs (Intel Xeon)."]}